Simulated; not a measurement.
{"formula": "Ti3CrIr2", "space_group": "Cmmm", "property": "electric field gradients and quadrupole couplings", "method": {"name": "r²SCAN", "program": "dft", "known_error": "These runs use's own PAW data, which differ from the ground state's."}, "notes": ["The gradients are for atoms at rest. Vzz is the tensor's principal value of largest size. A coupling is the size of eQVzz/h, for the isotope's tabulated quadrupole moment Q (Stone, IAEA, INDC(NDS)-0833, 2021). A site's number counts its element's sites in the structure's order.", "Spin–orbit coupling is left out, which can move the gradients at and beside Ir. In our tests it moved some heavy elements' by next to nothing, and Bi's in Bi₂Se₃ by over half."], "caution": "Some of these results are doubtful; see the notes after them.", "structure": {"cell": {"a": 4.371, "b": 12.94, "c": 3.044}, "sites": [["Ti", "2a", 0, 0, 0], ["Ti", "4i", 0, 0.3417, 0], ["Cr", "2c", 0.5, 0, 0.5], ["Ir", "4j", 0, 0.1674, 0.5]], "relaxed_in": "r²SCAN", "starting_structure": "a guess, made by putting other elements into another crystal's structure, and relaxing or resizing it with learned potentials"}, "values": {"sites": {"Ti1": {"Vzz_1e21_V_per_m2": 0.62, "asymmetry": 0.82, "isotope": "49Ti", "quadrupole_coupling_size_MHz": 3.72, "highest_NQR_line_MHz": 0.739}, "Ti2": {"Vzz_1e21_V_per_m2": -0.39, "asymmetry": 0.28, "isotope": "49Ti", "quadrupole_coupling_size_MHz": 2.33, "highest_NQR_line_MHz": 0.495}, "Cr": {"Vzz_1e21_V_per_m2": -5.22, "asymmetry": 0.05, "isotope": "53Cr", "quadrupole_coupling_size_MHz": 18.9, "highest_NQR_line_MHz": 9.47}, "Ir": {"Vzz_1e21_V_per_m2": 14.2, "asymmetry": 0.08, "Vzz_axis": "along c", "isotope": "191Ir", "quadrupole_coupling_size_MHz": 280, "highest_NQR_line_MHz": 140}}}, "ground_state": {"method": "r²SCAN", "program": "dft", "energy_above_hull_meV_per_atom": 0, "magnetic_order": "none"}, "notes_on_the_results": {"notes": ["By Löwdin's projections in the DFT code, Ir's d orbitals hold 7.97 electrons, and dxy + dx²−y² − (dxz + dyz)/2 − dz² is +0.02, with z along the axis of Vzz. These counts move charge from anions to cations, so they compare only between sites with like neighbours, and to about 0.03 electron. A positive imbalance makes Vzz more positive, but uneven p orbitals, which aren't counted, often outweigh it.", "The gradient at Ir is less sure than the known error says.", "At Ti1, Ti2 and Cr, a coarser mesh of k-points may change the gradient by up to a quarter, or by 0.04 × 10²¹ V/m² where it is small.", "Where the asymmetry is near 1, Vzz's sign and axis say little."]}, "run_times": {"this_property": ["r²SCAN single point with electric field gradients (6 atoms, 4,480 k-points): 80 s on 4 vCPUs (Intel Xeon).", "r²SCAN single point with electric field gradients on a coarser k-mesh as a check (6 atoms, 2,176 k-points): 40 s on 4 vCPUs (Intel Xeon).", "r²SCAN single point (6 atoms, 1,080 k-points): 28 s on 4 vCPUs (AMD EPYC).", "Together these used 9.9 vCPU-minutes."]}}